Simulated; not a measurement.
{"formula": "LaRhGa", "space_group": "Pnma", "property": "plasma frequency and Fermi velocity", "method": {"name": "r²SCAN", "program": "The DFT code and BoltzTraP2 26.3.1", "known_error": "In our tests on 28 metals, its plasma frequencies missed the measured ones by 13% in the median and were mostly too high, most of all in the magnets Fe and FeSn, at 1.7 and 2.6 times the measured."}, "notes": ["BoltzTraP2 interpolated the bands from 156 irreducible k-points. The sums over the Fermi surface are at 300 K, without spin–orbit coupling. The plasma frequency is Drude's, unscreened. All electrons are taken to have one mean free path λ, which isn't calculated. Correlations that make electrons heavier are left out."], "caution": "The crystal's structure or ground state is in some doubt; see the notes after the results.", "values": {"plasma_frequency_eV": 2.7, "rms_fermi_velocity_1e5_m_per_s": 3.4, "resistivity_times_mean_free_path_1e-16_ohm_m2": 24.2, "lowest_plasma_frequency_eV": 2.49, "highest_plasma_frequency_eV": 3.03, "resistivity_times_mean_free_path_along_best_axis_1e-16_ohm_m2": 20.0, "resistivity_times_mean_free_path_along_worst_axis_1e-16_ohm_m2": 28.0}, "structure": {"cell": {"a": 7.483, "b": 4.729, "c": 7.063}, "sites": [["La", "4c", 0.0358, 0.25, 0.1824], ["Rh", "4c", 0.3489, 0.25, 0.9325], ["Ga", "4c", 0.1854, 0.25, 0.6106]], "relaxed_in": "r²SCAN", "starting_structure": "a calculated one from the Alexandria database"}, "ground_state": {"method": "r²SCAN", "program": "dft", "energy_above_hull_meV_per_atom": 0, "magnetic_order": "none"}, "notes_on_the_results": {"notes": ["The plasma frequency is 3.03 eV along c, 2.55 along a and 2.49 along b, with a root mean square of 2.70. On their own k-mesh, these sums have 0.50 states per eV and atom at the Fermi level.", "The resistivity times λ is 20.0 × 10⁻¹⁶ Ω m² along c, 26.0 along b and 28.0 along a, with a harmonic mean of 24.2.", "The remaining notes are on the crystal's structure and ground state.", "Learned potentials relaxed some other structures of this formula and put them higher, and DFT didn't calculate them, so one may still be lower."]}, "run_times": {"this_property": ["r²SCAN single point with band energies, 3 runs (12 atoms, 200 k-points): from 11 s (bands at 63 k-points) to 27 s (bands at 320 k-points) on 16 vCPUs (AMD EPYC), summing to 55 s.", "BoltzTraP2, band interpolation and Boltzmann transport, 2 runs (12 atoms, 7 bands): 2 s (63 irreducible k-points) and 3 s (156 irreducible k-points) on 4 vCPUs (AMD EPYC).", "Together these used 15 vCPU-minutes."]}}